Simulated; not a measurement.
{"material": "amorphous SiO₂/largely crystalline HfO₂ with an oxide layer of 50% Ce and 50% Mg", "family": "dipole layers between amorphous silica and largely crystalline hafnia", "design": {"dopant": "Ce", "codopant": "Mg", "share": 50}, "added_cations_1e14_per_cm2": {"Ce": 3.63, "Mg": 3.63}, "method": "Learned potentials made this structure. NEP89 quenched the two films, and PET-MAD relaxed them, and then, with every mass set to 25 u, melted the middle of the stack at 5000 K, held it at 3200 K for 4.5 ps, cooled it to 1400 K in 9 ps and then to 100 K, and relaxed it. r²SCAN at 500 eV (PAW, Γ point, dipole correction) then relaxed it for up to 12 steps, towards 0.12 eV/Å. Atoms tagged 0 stayed where the potentials put them, and those tagged 2 moved as one body. The undoped stacks' and crystalline oxides' values were calculated beforehand in the DFT code, with the same PAW files. A threshold shift is the vacuum step of a blank, which is the same stack with a layer of HfO₂, less this stack's.", "check_against_measurements": "This method missed its check: for six elements, differences between mean shifts were 0.32 V off, where 0.25 was allowed and predicting no change gives 0.44. That supports a large change's direction, and not its size. The other quantities are unchecked. No measured shift was compared for Ce.", "limits": "There is no silicon channel, gate metal or fixed charge, and the layer was put at the interface by hand. The potentials have no explicit long-range electrostatics. PET-MAD's energies favour large dipoles more than r²SCAN's do, so it probably exaggerates differences between layers. The slab's free faces can set its gap. The melt's height is fixed by an assumed volume for each oxide, which the added thickness mostly repeats.", "note": "This is one small glass. Its step scatters from glass to glass by 0.6 to 1.2 V, depending on the layer, so only the mean of many is a prediction. A state's shares are as the DFT code divides it among the atoms, and another division would give other shares.", "zero_of_the_shifts": "The blank only adds HfO₂ to HfO₂, which should shift nothing, yet its vacuum step lies 0.26 ± 0.05 V from that of the stack with no layer, for an unknown cause. So the zero of these shifts is unsure by about that much, and those from the blank were mostly more negative than the measured ones.", "threshold_shift_of_all_cells_V": {"mean": -0.422, "standard_error": 0.064, "cells": 125, "mean_from_the_stack_with_no_layer": -0.147}, "r2SCAN": {"vacuum_step_hafnia_less_silica_eV": -0.965, "slab_gap_eV": 1.438, "highest_filled_state_shares": {"Si": 0.0, "O": 0.93, "Hf": 0.04, "Ce": 0.02, "Mg": 0.01}, "lowest_empty_state_shares": {"Si": 0.0, "O": 0.04, "Hf": 0.0, "Ce": 0.95, "Mg": 0.0}, "threshold_shift_V": -0.947, "largest_force_left_eV_per_angstrom": 1.071, "dopants": {"Ce": {"effective_coordination_number": 5.3, "oxygen_bond_angstrom": 2.254, "share_of_its_oxygens_on_Si": 0.55, "share_of_its_oxygens_on_Hf": 0.4}, "Mg": {"effective_coordination_number": 4.02, "oxygen_bond_angstrom": 2.015, "share_of_its_oxygens_on_Si": 0.5, "share_of_its_oxygens_on_Hf": 0.43}}, "Si_O_Si_bridges": 41, "oxygens_on_one_Si": 14, "O_O_bonds": 0}, "structure_from_the_learned_potentials": {"cell_angstrom": [10.5, 10.5, 29.0], "elements": "Si Si O O O O Si Si O Si Si Si O O Si O O O O O Si Si Si O Si Si O O Si Si O Si O O O O O Si Si O O O O O O O O O O O Si O Si O O O Si O O O Si O O O O O O O O Si Si O O O O O O O O Hf Hf O Hf Hf O O Hf O O Hf Hf O O O Hf O O O O O O O Hf O O Hf Hf Hf Hf O O Hf Hf O O O Hf Hf O O O O O O Hf O O Hf Hf O O O O Hf O O Hf O O O Hf O Hf O O Ce Ce O O Mg Ce Mg Mg O O O O O Ce O O Mg O O", "tags": "01010001011101111101010101100000111011110001101110110101101000011001101012222211222222211221121212121111111222211221222111212212121221111122111111111111111111111111", "positions_angstrom": [[0.085, 1.847, 6.431], [1.041, 8.122, 9.467], [5.733, 1.923, 9.094], [1.092, 2.715, 11.552], [9.48, 2.924, 5.8], [9.494, 8.159, 6.371], [8.336, 3.964, 6.427], [1.394, 10.221, 11.784], [6.788, 7.422, 6.142], [2.573, 2.222, 11.139], [6.802, 2.243, 10.295], [2.318, 10.401, 14.663], [6.843, 3.628, 5.852], [3.664, 5.066, 13.602], [5.003, 7.692, 11.351], [7.085, 4.781, 13.052], [4.219, 8.42, 12.586], [8.788, 8.443, 10.788], [8.656, 5.58, 6.323], [8.62, 6.906, 12.978], [0.212, 9.227, 6.722], [0.277, 4.082, 11.365], [4.4, 2.756, 8.699], [9.551, 4.379, 12.403], [8.275, 7.118, 6.803], [8.863, 7.121, 9.839], [1.273, 8.856, 10.889], [4.267, 8.167, 5.36], [3.259, 9.254, 6.11], [3.869, 7.798, 8.478], [1.657, 8.867, 5.999], [5.261, 3.991, 6.114], [5.604, 2.54, 19.799], [8.247, 5.872, 10.678], [0.006, 0.164, 12.499], [4.216, 2.88, 5.488], [2.498, 1.386, 15.16], [6.196, 1.457, 13.442], [4.759, 9.109, 13.979], [3.465, 3.101, 10.002], [1.594, 2.156, 5.882], [10.28, 0.24, 6.235], [2.362, 7.375, 8.906], [4.692, 8.178, 9.832], [10.255, 6.032, 16.187], [8.092, 7.309, 8.424], [8.31, 1.821, 9.818], [3.527, 2.51, 12.391], [6.551, 3.824, 10.485], [3.715, 9.208, 7.681], [8.338, 5.462, 12.27], [6.526, 7.979, 11.742], [5.203, 6.975, 6.039], [4.705, 6.112, 11.326], [8.313, 3.641, 8.008], [8.133, 9.454, 13.257], [8.034, 8.253, 12.228], [0.012, 2.103, 8.033], [10.449, 6.92, 9.569], [4.516, 6.73, 7.479], [3.172, 1.799, 6.159], [5.078, 5.465, 5.414], [3.427, 1.845, 7.77], [1.44, 5.171, 11.861], [10.106, 3.834, 9.892], [3.462, 0.288, 5.603], [4.916, 3.97, 7.726], [5.443, 0.055, 13.713], [6.366, 1.65, 11.787], [9.313, 2.744, 8.901], [2.009, 5.316, 13.419], [0.502, 9.185, 8.341], [1.502, 4.102, 14.384], [4.286, 4.294, 21.827], [1.809, 2.539, 23.585], [4.618, 6.044, 23.639], [9.868, 2.537, 23.64], [1.809, 6.041, 23.586], [5.343, 7.86, 17.79], [9.471, 6.045, 18.124], [3.175, 9.541, 22.112], [7.058, 9.542, 23.584], [5.763, 7.79, 23.214], [0.512, 4.286, 23.214], [4.286, 0.792, 21.828], [1.758, 7.792, 21.626], [0.511, 7.787, 23.213], [9.22, 2.884, 16.036], [0.351, 2.524, 19.742], [0.514, 0.787, 23.215], [8.426, 9.54, 22.112], [0.976, 9.64, 15.229], [3.38, 6.233, 16.247], [9.538, 0.788, 21.827], [4.13, 2.474, 18.411], [7.008, 7.787, 21.626], [2.904, 9.523, 20.005], [1.809, 9.539, 23.585], [0.074, 7.912, 17.902], [7.06, 6.042, 23.586], [8.147, 6.03, 19.939], [5.595, 9.494, 19.77], [6.754, 4.302, 19.467], [2.843, 4.147, 18.025], [5.305, 0.775, 17.962], [1.437, 7.864, 19.537], [1.479, 4.262, 19.503], [3.174, 6.043, 22.112], [5.761, 0.79, 23.214], [4.617, 9.54, 23.639], [7.056, 2.539, 23.584], [4.14, 9.568, 18.363], [9.323, 9.646, 18.108], [9.869, 6.038, 23.637], [1.758, 4.29, 21.629], [2.706, 8.02, 17.964], [8.425, 2.537, 22.113], [8.425, 6.038, 22.112], [4.615, 2.544, 23.64], [0.04, 0.804, 17.897], [2.89, 2.535, 20.014], [0.332, 9.572, 19.731], [9.536, 4.286, 21.828], [8.143, 2.603, 19.928], [3.175, 2.542, 22.112], [7.008, 0.789, 21.628], [0.134, 4.181, 17.908], [5.76, 4.291, 23.215], [9.376, 2.505, 18.219], [7.006, 4.292, 21.629], [8.008, 7.61, 17.854], [1.758, 0.792, 21.627], [9.536, 7.789, 21.825], [6.742, 7.733, 19.473], [6.493, 5.651, 15.707], [2.899, 6.061, 19.85], [6.721, 0.777, 19.507], [5.319, 4.144, 17.835], [4.287, 7.792, 21.825], [9.868, 9.538, 23.639], [1.426, 0.782, 19.504], [8.805, 9.555, 16.102], [4.075, 5.915, 18.125], [8.122, 9.49, 19.843], [2.85, 0.771, 18.085], [7.288, 3.799, 15.482], [1.463, 7.474, 15.962], [1.666, 6.787, 13.971], [3.547, 9.353, 15.106], [0.279, 4.134, 15.88], [9.401, 0.153, 14.435], [6.83, 7.655, 16.25], [3.182, 2.906, 14.267], [7.621, 1.627, 14.193], [8.056, 4.349, 17.888], [8.035, 0.877, 18.022], [5.612, 6.017, 19.584], [5.394, 2.75, 14.136], [5.124, 4.193, 11.999], [2.411, 10.201, 13.051], [5.668, 8.006, 14.719], [4.731, 6.242, 14.852], [2.237, 0.7, 10.729], [0.371, 6.052, 19.614]]}, "structure_after_r2SCAN": {"cell_angstrom": [10.5, 10.5, 29.0], "elements": "Si Si O O O O Si Si O Si Si Si O O Si O O O O O Si Si Si O Si Si O O Si Si O Si O O O O O Si Si O O O O O O O O O O O Si O Si O O O Si O O O Si O O O O O O O O Si Si O O O O O O O O Hf Hf O Hf Hf O O Hf O O Hf Hf O O O Hf O O O O O O O Hf O O Hf Hf Hf Hf O O Hf Hf O O O Hf Hf O O O O O O Hf O O Hf Hf O O O O Hf O O Hf O O O Hf O Hf O O Ce Ce O O Mg Ce Mg Mg O O O O O Ce O O Mg O O", "tags": "01010001011101111101010101100000111011110001101110110101101000011001101012222211222222211221121212121111111222211221222111212212121221111122111111111111111111111111", "positions_angstrom": [[0.085, 1.847, 6.431], [1.047, 8.115, 9.449], [5.733, 1.923, 9.094], [1.069, 2.722, 11.441], [9.48, 2.924, 5.8], [9.494, 8.159, 6.371], [8.336, 3.964, 6.427], [1.522, 10.189, 11.761], [6.788, 7.422, 6.142], [2.567, 2.235, 11.077], [6.875, 2.185, 10.215], [2.498, 10.28, 14.564], [6.843, 3.628, 5.852], [3.839, 5.2, 13.198], [5.155, 7.741, 11.289], [7.227, 4.598, 12.948], [4.302, 8.09, 12.674], [8.959, 8.44, 10.773], [8.656, 5.58, 6.323], [8.328, 7.013, 13.013], [0.212, 9.227, 6.722], [0.349, 4.15, 11.244], [4.4, 2.756, 8.699], [9.76, 4.65, 12.373], [8.275, 7.118, 6.803], [8.912, 7.13, 9.807], [1.286, 8.846, 10.871], [4.267, 8.167, 5.36], [3.259, 9.254, 6.11], [3.869, 7.798, 8.478], [1.657, 8.867, 5.999], [5.261, 3.991, 6.114], [5.614, 2.105, 19.181], [8.241, 5.949, 10.685], [0.22, 0.261, 12.542], [4.216, 2.88, 5.488], [2.664, 1.292, 15.009], [6.202, 1.364, 13.284], [4.929, 9.017, 13.912], [3.461, 3.148, 9.963], [1.594, 2.156, 5.882], [10.28, 0.24, 6.235], [2.362, 7.375, 8.906], [4.603, 8.221, 9.855], [9.99, 5.702, 15.619], [8.092, 7.309, 8.424], [8.364, 1.724, 9.755], [3.537, 2.509, 12.301], [6.747, 3.771, 10.4], [3.715, 9.208, 7.681], [8.365, 5.521, 12.248], [6.563, 8.55, 11.519], [5.203, 6.975, 6.039], [5.384, 6.132, 11.179], [8.313, 3.641, 8.008], [8.298, 9.646, 13.124], [8.064, 8.448, 12.137], [0.012, 2.103, 8.033], [10.48, 6.879, 9.512], [4.516, 6.73, 7.479], [3.172, 1.799, 6.159], [5.078, 5.465, 5.414], [3.427, 1.845, 7.77], [1.649, 5.138, 11.519], [10.041, 3.877, 9.864], [3.462, 0.288, 5.603], [4.916, 3.97, 7.726], [5.424, -0.011, 13.485], [6.389, 1.591, 11.666], [9.313, 2.744, 8.901], [2.192, 5.32, 13.076], [0.502, 9.185, 8.341], [1.712, 4.115, 14.067], [4.302, 3.846, 21.236], [1.825, 2.09, 22.994], [4.634, 5.596, 23.048], [9.884, 2.088, 23.049], [1.826, 5.593, 22.995], [5.197, 7.319, 17.413], [9.473, 5.61, 17.688], [3.192, 9.092, 21.521], [7.074, 9.094, 22.993], [5.779, 7.342, 22.623], [0.528, 3.838, 22.624], [4.302, 0.344, 21.237], [1.774, 7.343, 21.035], [0.527, 7.339, 22.622], [9.561, 2.27, 15.536], [0.418, 2.095, 19.135], [0.53, 0.339, 22.624], [8.442, 9.091, 21.521], [1.153, 9.497, 15.037], [3.389, 5.952, 15.734], [9.554, 0.34, 21.236], [4.163, 1.994, 17.766], [7.024, 7.339, 21.036], [2.941, 9.077, 19.416], [1.825, 9.091, 22.994], [0.056, 7.412, 17.456], [7.076, 5.594, 22.995], [8.163, 5.543, 19.358], [5.628, 9.092, 19.14], [6.805, 3.794, 18.902], [2.939, 3.71, 17.42], [5.362, 0.345, 17.33], [1.477, 7.434, 18.993], [1.554, 3.831, 18.918], [3.191, 5.595, 21.521], [5.777, 0.342, 22.623], [4.634, 9.092, 23.048], [7.072, 2.091, 22.993], [4.176, 9.127, 17.718], [9.352, 9.167, 17.684], [9.885, 5.589, 23.046], [1.774, 3.842, 21.038], [2.577, 7.729, 17.334], [8.441, 2.089, 21.522], [8.442, 5.59, 21.521], [4.632, 2.095, 23.049], [0.092, 0.316, 17.336], [2.932, 2.097, 19.406], [0.35, 9.136, 19.206], [9.552, 3.838, 21.237], [8.183, 2.142, 19.332], [3.192, 2.094, 21.521], [7.024, 0.341, 21.037], [0.2, 3.838, 17.356], [5.777, 3.843, 22.624], [9.495, 2.039, 17.638], [7.022, 3.843, 21.038], [8.021, 7.237, 17.366], [1.774, 0.344, 21.036], [9.553, 7.341, 21.234], [6.68, 7.286, 18.88], [6.609, 5.516, 15.309], [2.937, 5.654, 19.222], [6.75, 0.331, 18.899], [5.473, 3.593, 17.059], [4.303, 7.344, 21.234], [9.884, 9.089, 23.048], [1.488, 0.329, 18.936], [9.088, 8.934, 15.634], [4.141, 5.485, 17.54], [8.12, 9.068, 19.322], [2.887, 0.329, 17.524], [7.189, 3.611, 15.225], [1.283, 7.246, 15.52], [1.674, 6.78, 13.531], [3.753, 9.269, 15.078], [0.25, 3.866, 15.327], [9.577, 0.239, 14.437], [7.75, 7.393, 15.322], [3.288, 2.858, 14.164], [7.584, 1.541, 14.079], [8.137, 3.858, 17.315], [8.107, 0.411, 17.417], [5.652, 5.451, 19.002], [5.401, 2.67, 13.962], [5.232, 4.136, 11.815], [2.624, 10.046, 12.95], [5.99, 8.03, 14.577], [4.901, 6.328, 14.563], [2.291, 0.699, 10.69], [0.418, 5.6, 19.134]]}, "run_times": ["melt and quench of 2 cells with the learned potential PET-MAD, 64 runs (164 atoms): 2,116 to 5,305 s each on 4 vCPUs (AMD EPYC, Intel Xeon).", "r²SCAN relaxation, 128 runs (164 atoms): 418 to 20,547 s each on 16 vCPUs (AMD EPYC, Intel Xeon).", "HSE06 single point, 4 runs (164 atoms): 503 to 865 s each on 16 vCPUs (AMD EPYC, Intel Xeon)."]}